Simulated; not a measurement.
{"material": "amorphous SiO₂/largely crystalline HfO₂ with an oxide layer of 75% Zr and 25% Ca", "family": "dipole layers between amorphous silica and largely crystalline hafnia", "design": {"dopant": "Zr", "codopant": "Ca", "share": 25}, "added_cations_1e14_per_cm2": {"Ca": 1.81, "Zr": 5.44}, "method": "Learned potentials made this structure. NEP89 quenched the two films, and PET-MAD relaxed them, and then, with every mass set to 25 u, melted the middle of the stack at 5000 K, held it at 3200 K for 4.5 ps, cooled it to 1400 K in 9 ps and then to 100 K, and relaxed it. r²SCAN at 500 eV (PAW, Γ point, dipole correction) then relaxed it for up to 12 steps, towards 0.12 eV/Å. Atoms tagged 0 stayed where the potentials put them, and those tagged 2 moved as one body. The undoped stacks' and crystalline oxides' values were calculated beforehand in the DFT code, with the same PAW files. A threshold shift is the vacuum step of a blank, which is the same stack with a layer of HfO₂, less this stack's.", "check_against_measurements": "This method missed its check: for six elements, differences between mean shifts were 0.32 V off, where 0.25 was allowed and predicting no change gives 0.44. That supports a large change's direction, and not its size. The other quantities are unchecked. No measured shift was compared for Ca. No measured shift was compared for Zr.", "limits": "There is no silicon channel, gate metal or fixed charge, and the layer was put at the interface by hand. The potentials have no explicit long-range electrostatics. PET-MAD's energies favour large dipoles more than r²SCAN's do, so it probably exaggerates differences between layers. The slab's free faces can set its gap. The melt's height is fixed by an assumed volume for each oxide, which the added thickness mostly repeats.", "note": "This is one small glass. Its step scatters from glass to glass by 0.6 to 1.2 V, depending on the layer, so only the mean of many is a prediction. A state's shares are as the DFT code divides it among the atoms, and another division would give other shares.", "zero_of_the_shifts": "The blank only adds HfO₂ to HfO₂, which should shift nothing, yet its vacuum step lies 0.26 ± 0.05 V from that of the stack with no layer, for an unknown cause. So the zero of these shifts is unsure by about that much, and those from the blank were mostly more negative than the measured ones.", "threshold_shift_of_all_cells_V": {"mean": -0.308, "standard_error": 0.065, "cells": 126, "mean_from_the_stack_with_no_layer": -0.053}, "r2SCAN": {"vacuum_step_hafnia_less_silica_eV": -1.044, "slab_gap_eV": 4.429, "highest_filled_state_shares": {"O": 0.95, "Si": 0.0, "Hf": 0.05, "Zr": 0.0, "Ca": 0.0}, "lowest_empty_state_shares": {"O": 0.46, "Si": 0.14, "Hf": 0.1, "Zr": 0.28, "Ca": 0.01}, "threshold_shift_V": -0.475, "largest_force_left_eV_per_angstrom": 0.083, "dopants": {"Ca": {"effective_coordination_number": 6.47, "oxygen_bond_angstrom": 2.448, "share_of_its_oxygens_on_Si": 0.71, "share_of_its_oxygens_on_Hf": 0.5}, "Zr": {"effective_coordination_number": 4.84, "oxygen_bond_angstrom": 2.039, "share_of_its_oxygens_on_Si": 0.38, "share_of_its_oxygens_on_Hf": 0.62}}, "Si_O_Si_bridges": 39, "oxygens_on_one_Si": 18, "O_O_bonds": 0}, "structure_from_the_learned_potentials": {"cell_angstrom": [10.5, 10.5, 29.0], "elements": "O Si O Si O O O Si O O Si Si O O Si Si O Si O Si O O O O O O Si O O Si Si O Si O O O O O O O O O Si O Si Si Si Si O O O O O O O O Si Si O O O O Si Si O O Si O O O O Si O O Hf O Hf O O O O O O O Hf Hf O Hf O O O O O O O O O O O Hf O Hf O O O Hf Hf O Hf O Hf O O O O Hf O O O O O Hf Hf Hf O Hf O Hf O O O O O Hf Hf O Hf Hf Hf O Hf O Hf O Zr O O O O Zr Zr O Zr O Ca O O Zr O O O O O O Ca Zr", "tags": "1001101011100111000101100011100111001000000110010111100010001011001111101211211111111112221221112222222121112221222121212221111122212112222111221111111111111111111111", "positions_angstrom": [[5.128, 4.041, 11.431], [8.084, 5.656, 6.608], [2.458, 1.23, 7.805], [1.534, 2.923, 11.472], [4.426, 6.162, 9.878], [4.621, 7.228, 5.513], [2.169, 2.948, 9.955], [8.967, 0.831, 7.193], [8.724, 3.274, 15.986], [6.369, 8.663, 10.881], [4.912, 5.666, 11.33], [7.81, 8.662, 6.81], [7.625, 8.585, 8.443], [8.444, 7.084, 10.553], [2.761, 7.67, 11.89], [6.965, 9.457, 9.597], [8.011, 5.58, 8.237], [2.859, 3.557, 5.775], [8.404, 7.239, 6.281], [8.519, 2.932, 14.42], [5.014, 1.647, 7.251], [6.724, 10.429, 15.368], [10.391, 2.605, 11.487], [6.356, 9.006, 6.178], [0.539, 3.223, 7.973], [4.599, 8.04, 7.977], [1.413, 3.786, 19.096], [9.136, 4.652, 10.505], [6.734, 4.724, 18.168], [5.016, 5.669, 5.927], [3.93, 6.607, 8.403], [5.429, 1.369, 11.931], [1.238, 7.397, 9.22], [3.375, 9.125, 11.632], [9.648, 1.973, 6.244], [4.716, 5.544, 7.505], [0.208, 10.352, 11.278], [10.43, 6.488, 8.961], [6.643, 5.344, 5.843], [5.637, 10.237, 8.766], [2.336, 6.854, 8.161], [2.965, 3.714, 7.387], [6.07, 1.26, 8.398], [4.334, 1.416, 14.61], [7.297, 7.513, 11.625], [10.417, 3.417, 6.454], [4.815, 8.59, 6.447], [5.993, 2.674, 11.144], [9.85, 0.458, 8.487], [8.391, 10.053, 10.256], [4.445, 9.558, 16.325], [2.214, 1.652, 12.27], [1.859, 7.101, 10.671], [3.967, 4.629, 5.18], [7.546, 1.38, 7.751], [0.984, 8.976, 9.052], [5.589, 9.196, 15.186], [3.644, 0.997, 6.662], [3.87, 9.921, 6.232], [9.304, 4.615, 6.224], [6.35, 6.221, 11.832], [1.226, 3.705, 5.472], [8.991, 5.946, 9.52], [9.033, 3.525, 11.655], [8.76, 9.914, 6.405], [3.258, 1.998, 5.416], [10.153, 10.035, 9.799], [7.913, 8.072, 13.011], [5.904, 2.351, 9.566], [6.96, 2.483, 14.24], [7.62, 2.709, 11.461], [2.073, 2.758, 8.339], [10.345, 6.271, 14.64], [3.176, 9.074, 21.998], [3.884, 0.216, 12.758], [8.358, 10.32, 19.955], [1.423, 7.96, 22.283], [4.011, 5.6, 17.735], [1.491, 7.652, 20.217], [1.732, 5.161, 19.913], [10.122, 9.953, 18.153], [6.615, 7.509, 18.221], [4.937, 2.395, 19.977], [1.662, 4.285, 12.332], [3.112, 1.207, 19.421], [3.38, 6.447, 19.664], [2.774, 3.214, 18.443], [10.174, 0.047, 23.386], [8.423, 4.145, 23.812], [4.922, 4.144, 23.82], [5.74, 7.566, 15.42], [8.425, 1.339, 23.761], [1.426, 9.399, 23.81], [4.954, 7.715, 20.133], [10.338, 7.477, 18.252], [8.446, 7.58, 20.121], [10.173, 9.075, 21.997], [8.422, 9.397, 23.812], [4.923, 6.587, 23.762], [3.175, 5.294, 23.388], [10.171, 1.297, 21.801], [3.176, 0.044, 23.389], [1.421, 6.588, 23.755], [8.553, 5.083, 19.706], [1.42, 1.34, 23.758], [10.036, 0.919, 19.709], [6.739, 6.125, 19.692], [9.786, 1.941, 18.048], [6.674, 0.045, 23.388], [3.176, 3.825, 21.997], [8.422, 2.709, 22.286], [5.233, 9.488, 13.62], [6.67, 3.826, 21.999], [3.175, 1.298, 21.806], [4.924, 9.396, 23.815], [8.528, 3.526, 18.215], [6.668, 6.548, 21.806], [4.304, 1.75, 17.261], [6.671, 9.076, 21.996], [1.191, 2.51, 20.113], [10.173, 6.547, 21.802], [8.422, 7.96, 22.286], [6.672, 5.294, 23.39], [1.351, 8.954, 18.665], [4.923, 5.092, 19.958], [8.401, 8.747, 18.407], [4.695, 10.417, 19.575], [5.054, 8.885, 18.312], [1.426, 4.146, 23.812], [3.175, 6.548, 21.804], [4.927, 1.338, 23.764], [8.313, 2.425, 20.067], [8.425, 6.586, 23.756], [4.956, 3.704, 18.293], [5.852, 1.888, 15.857], [10.175, 3.823, 21.997], [4.924, 7.958, 22.287], [1.425, 2.709, 22.285], [10.175, 5.294, 23.385], [10.165, 9.535, 14.275], [6.662, 1.008, 19.595], [6.78, 2.216, 17.883], [4.923, 2.708, 22.289], [6.672, 1.3, 21.804], [0.629, 0.528, 13.34], [3.022, 5.583, 15.016], [3.796, 6.396, 12.285], [0.062, 4.362, 18.385], [8.594, 8.471, 16.37], [10.263, 6.175, 19.711], [1.531, 5.727, 13.764], [8.973, 4.008, 13.233], [2.876, 0.715, 15.887], [9.274, 1.511, 13.954], [9.614, 0.673, 16.21], [6.758, 10.028, 18.135], [1.751, 7.567, 13.147], [4.706, 5.812, 15.918], [2.428, 10.192, 14.052], [2.377, 0.098, 17.784], [5.334, 3.924, 16.098], [1.099, 1.39, 15.293], [1.433, 10.461, 20.029], [3.143, 7.997, 18.261], [7.308, 0.334, 13.061], [9.198, 7.882, 14.64]]}, "structure_after_r2SCAN": {"cell_angstrom": [10.5, 10.5, 29.0], "elements": "O Si O Si O O O Si O O Si Si O O Si Si O Si O Si O O O O O O Si O O Si Si O Si O O O O O O O O O Si O Si Si Si Si O O O O O O O O Si Si O O O O Si Si O O Si O O O O Si O O Hf O Hf O O O O O O O Hf Hf O Hf O O O O O O O O O O O Hf O Hf O O O Hf Hf O Hf O Hf O O O O Hf O O O O O Hf Hf Hf O Hf O Hf O O O O O Hf Hf O Hf Hf Hf O Hf O Hf O Zr O O O O Zr Zr O Zr O Ca O O Zr O O O O O O Ca Zr", "tags": "1001101011100111000101100011100111001000000110010111100010001011001111101211211111111112221221112222222121112221222121212221111122212112222111221111111111111111111111", "positions_angstrom": [[5.141, 3.979, 11.439], [8.084, 5.656, 6.608], [2.458, 1.23, 7.805], [1.523, 2.823, 11.401], [4.416, 6.129, 9.868], [4.621, 7.228, 5.513], [2.223, 2.951, 9.93], [8.967, 0.831, 7.193], [8.573, 3.064, 15.76], [6.333, 8.621, 10.816], [4.893, 5.595, 11.309], [7.81, 8.662, 6.81], [7.625, 8.585, 8.443], [8.428, 7.051, 10.516], [2.728, 7.568, 11.859], [6.944, 9.456, 9.575], [8.011, 5.58, 8.237], [2.859, 3.557, 5.775], [8.404, 7.239, 6.281], [8.469, 2.739, 14.186], [5.014, 1.647, 7.251], [6.725, 10.257, 15.116], [10.392, 2.512, 11.293], [6.356, 9.006, 6.178], [0.539, 3.223, 7.973], [4.599, 8.04, 7.977], [1.291, 3.495, 18.76], [9.171, 4.624, 10.439], [6.608, 4.443, 17.888], [5.016, 5.669, 5.927], [3.93, 6.607, 8.403], [5.444, 1.253, 11.743], [1.236, 7.388, 9.216], [3.342, 8.991, 11.484], [9.648, 1.973, 6.244], [4.716, 5.544, 7.505], [0.173, 10.247, 11.247], [10.43, 6.488, 8.961], [6.643, 5.344, 5.843], [5.637, 10.237, 8.766], [2.336, 6.854, 8.161], [2.965, 3.714, 7.387], [6.07, 1.26, 8.398], [4.321, 1.23, 14.352], [7.254, 7.47, 11.549], [10.417, 3.417, 6.454], [4.815, 8.59, 6.447], [5.996, 2.624, 11.074], [9.85, 0.458, 8.487], [8.352, 10.058, 10.252], [4.423, 9.352, 16.033], [2.193, 1.522, 12.135], [1.799, 6.994, 10.663], [3.967, 4.629, 5.18], [7.546, 1.38, 7.751], [0.984, 8.976, 9.052], [5.598, 9.013, 14.918], [3.644, 0.997, 6.662], [3.87, 9.921, 6.232], [9.304, 4.615, 6.224], [6.325, 6.18, 11.792], [1.226, 3.705, 5.472], [9.003, 5.93, 9.497], [9.049, 3.43, 11.505], [8.76, 9.914, 6.405], [3.258, 1.998, 5.416], [10.142, 9.994, 9.762], [7.897, 8.078, 12.894], [5.857, 2.412, 9.486], [6.924, 2.296, 13.921], [7.637, 2.638, 11.279], [2.073, 2.758, 8.339], [10.308, 6.077, 14.54], [3.052, 8.767, 21.669], [3.886, 0.112, 12.567], [8.248, 10.033, 19.651], [1.299, 7.653, 21.954], [3.942, 5.321, 17.474], [1.373, 7.358, 19.88], [1.624, 4.865, 19.577], [10.021, 9.672, 17.862], [6.484, 7.219, 17.892], [4.821, 2.109, 19.678], [1.635, 4.153, 12.29], [2.993, 0.918, 19.165], [3.267, 6.152, 19.34], [2.65, 2.91, 18.116], [10.05, -0.26, 23.057], [8.299, 3.837, 23.483], [4.798, 3.837, 23.49], [5.751, 7.385, 15.126], [8.301, 1.032, 23.432], [1.302, 9.091, 23.481], [4.836, 7.423, 19.805], [10.227, 7.194, 17.922], [8.323, 7.282, 19.8], [10.049, 8.767, 21.668], [8.298, 9.089, 23.483], [4.799, 6.28, 23.433], [3.051, 4.987, 23.059], [10.047, 0.99, 21.472], [3.052, -0.264, 23.06], [1.296, 6.281, 23.426], [8.442, 4.807, 19.396], [1.296, 1.033, 23.43], [9.931, 0.626, 19.399], [6.61, 5.842, 19.381], [9.671, 1.673, 17.763], [6.55, -0.262, 23.059], [3.052, 3.517, 21.668], [8.298, 2.402, 21.957], [5.236, 9.34, 13.365], [6.546, 3.518, 21.67], [3.051, 0.99, 21.477], [4.8, 9.088, 23.486], [8.411, 3.259, 17.94], [6.544, 6.241, 21.477], [4.26, 1.544, 16.95], [6.547, 8.769, 21.667], [1.06, 2.226, 19.786], [10.049, 6.24, 21.473], [8.298, 7.653, 21.957], [6.548, 4.986, 23.061], [1.252, 8.666, 18.342], [4.795, 4.796, 19.683], [8.273, 8.487, 18.136], [4.574, 10.139, 19.278], [4.931, 8.622, 18.004], [1.302, 3.839, 23.483], [3.051, 6.24, 21.476], [4.803, 1.031, 23.435], [8.19, 2.129, 19.765], [8.301, 6.278, 23.427], [4.83, 3.424, 17.996], [5.853, 1.705, 15.566], [10.051, 3.515, 21.668], [4.8, 7.65, 21.958], [1.301, 2.402, 21.956], [10.05, 4.987, 23.056], [10.208, 9.375, 14.213], [6.545, 0.727, 19.293], [6.69, 1.939, 17.589], [4.799, 2.4, 21.96], [6.548, 0.992, 21.475], [0.641, 0.363, 13.231], [3.019, 5.424, 14.896], [3.758, 6.288, 12.261], [-0.051, 4.087, 18.055], [8.469, 8.281, 16.113], [10.156, 5.891, 19.376], [1.515, 5.601, 13.69], [8.976, 3.87, 13.087], [2.858, 0.538, 15.67], [9.254, 1.344, 13.739], [9.517, 0.414, 15.96], [6.637, 9.75, 17.853], [1.724, 7.474, 13.122], [4.744, 5.625, 15.708], [2.431, 10.033, 13.859], [2.324, -0.183, 17.507], [5.308, 3.719, 15.791], [1.075, 1.24, 15.125], [1.327, 10.158, 19.728], [3.035, 7.706, 17.911], [7.34, 0.125, 12.79], [9.207, 7.718, 14.458]]}, "run_times": ["melt and quench of 2 cells with the learned potential PET-MAD, 64 runs (166 atoms): 1,982 to 6,646 s each on 4 vCPUs (AMD EPYC, Intel Xeon).", "r²SCAN relaxation, 126 runs (166 atoms): 110 to 870 s each on 16 vCPUs (AMD EPYC, Intel Xeon).", "HSE06 single point, 4 runs (166 atoms): 451 to 991 s each on 16 vCPUs (AMD EPYC, Intel Xeon)."]}